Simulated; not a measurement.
{"formula": "CaPd6Sn", "space_group": "P-6m2", "property": "electric field gradients and quadrupole couplings", "method": {"name": "r²SCAN", "program": "our DFT code", "known_error": "In our tests on 74 crystals, 83 quadrupole couplings of various elements lay typically 10% from the measured ones, and within 25% four times in five, though small ones can be far off."}, "notes": ["The gradients are for atoms at rest. Vzz is the tensor's principal value of largest size. A coupling is the size of eQVzz/h, for the isotope's tabulated quadrupole moment Q (Stone, IAEA, INDC(NDS)-0833, 2021). A site's number counts its element's sites in the structure's order.", "Spin–orbit coupling is left out, which can move the gradients at and beside Sn. In our tests it moved some heavy elements' by next to nothing, and Bi's in Bi₂Se₃ by over half."], "caution": "Some of these results are doubtful; see the notes after them.", "structure": {"cell": {"a": 5.756, "c": 4.6}, "sites": [["Ca", "1a", 0, 0, 0], ["Pd", "3j", 0.4999, 0.5001, 0], ["Pd", "3k", 0.8282, 0.1718, 0.5], ["Sn", "1d", "1/3", "2/3", 0.5]], "relaxed_in": "r²SCAN", "starting_structure": "a calculated one from the Alexandria database"}, "values": {"sites": {"Ca": {"Vzz_1e21_V_per_m2": 0.21, "asymmetry": 0.0, "Vzz_axis": "along c", "isotope": "43Ca", "quadrupole_coupling_size_MHz": 0.208, "highest_NQR_line_MHz": 0.045}, "Pd1": {"Vzz_1e21_V_per_m2": -3.9, "asymmetry": 0.78, "isotope": "105Pd", "quadrupole_coupling_size_MHz": 62.2, "highest_NQR_line_MHz": 17.1}, "Pd2": {"Vzz_1e21_V_per_m2": -2.11, "asymmetry": 0.22, "isotope": "105Pd", "quadrupole_coupling_size_MHz": 33.6, "highest_NQR_line_MHz": 9.99}, "Sn": {"Vzz_1e21_V_per_m2": -1.58, "asymmetry": 0.0}}}, "ground_state": {"method": "r²SCAN", "program": "our DFT code", "energy_above_hull_meV_per_atom": 36, "magnetic_order": "none"}, "notes_on_the_results": {"notes": ["The gradient at Pd1 and Pd2 is what is left of large parts that cancel. In our repeats of gradients over 0.3 × 10²¹ V/m² that passed our other checks, our DFT code's and VASP's sizes differed by over a quarter at 3 of 36 sites of Pd and 12 of 55 of Pt.", "At Pd1, Pd2 and Sn, a coarser mesh of k-points may change the gradient by up to a quarter, or by 0.04 × 10²¹ V/m² where it is small."]}, "run_times": {"this_property": ["Our DFT code, r²SCAN single point with electric field gradients (8 atoms, 3,528 k-points): 24 s on 16 vCPUs (AMD EPYC).", "Our DFT code, r²SCAN single point with electric field gradients (8 atoms, 1,694 k-points): 30 s on 4 vCPUs (AMD EPYC).", "Together these used 8.4 vCPU-minutes."]}}